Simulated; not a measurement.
{"formula": "CaLaPt4", "space_group": "F-43m", "property": "Bader charges", "method": {"name": "r²SCAN, with Bader's analysis of the density", "program": "our DFT code", "known_error": "In our tests on over 100 crystals, our DFT code's and VASP's mean charges of an element differed by 0.01 e in the median, and by about 0.3 e at most, in perchlorates, where our DFT code's match a calculation with all the electrons."}, "notes": ["A Bader charge is not an oxidation state: in a salt it's usually smaller, and in an alloy it also counts how the atoms share the space.", "Our own script averages the atoms' charges, and gives any maximum of the density on a bond between two like atoms of a non-metal or metalloid to those atoms.", "Electrons between the atoms, as in an electride, count as an atom's unless the density has a maximum there.", "The values leave out spin–orbit coupling."], "values": {"mean_charges_e": {"Ca": 1.4, "La": 1.57, "Pt": -0.74}, "mean_basin_volumes_Å3": {"Ca": 12.7, "La": 19.9, "Pt": 20.8}}, "structure": {"cell": {"a": 7.742}, "sites": [["Ca", "4a", 0, 0, 0], ["La", "4c", 0.25, 0.25, 0.25], ["Pt", "16e", 0.6255, 0.6255, 0.6255]], "relaxed_in": "r²SCAN", "starting_structure": "a calculated one from the Alexandria database"}, "ground_state": {"method": "r²SCAN", "program": "our DFT code", "energy_above_hull_meV_per_atom": 0, "magnetic_order": "none"}, "run_times": {"this_property": ["Our DFT code, r²SCAN single point with Bader charges (6 atoms, 9×9×9 k-mesh): 10 s on 4 vCPUs (AMD EPYC)."]}}